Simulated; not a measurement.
{"formula": "Sr2CrO5", "space_group": "C2/m", "property": "Seebeck coefficient against doping and temperature", "of": {"carriers": "holes"}, "method": {"name": "Boltzmann equation at a constant relaxation time, on HSE06's bands with spin–orbit coupling, as our own script fitted them to its levels and r²SCAN's", "program": "The DFT code and BoltzTraP2 26.3.1", "known_error": "In our only tests with gaps over 1 eV in r²SCAN, on three oxides and TiCoSb, whose gaps reach 2.2 eV, it fell short of all 14 measured coefficients, typically by a third."}, "notes": ["BoltzTraP2 interpolated the bands from 201 k-points that symmetry leaves distinct, and misses further points near the edges by about 1 meV.", "Each mass is that of one parabolic band with as many holes and the same conductivity or Seebeck coefficient.", "While one sign of carrier conducts, the coefficient depends on how the relaxation time changes with energy, and not on its length. The second set of values has scattering in proportion to the density of states, which in doped crystals missed measurements by more, nearly always falling short, and sometimes had the wrong sign.", "The highest power factor is sought among the dopings of 10¹⁷ to 10²¹ per cm³ that give the coefficient the carriers' own sign, and leave the Fermi level within 0.5 eV of the gap.", "Doping only moves the Fermi level in the static crystal's bands, which is crude at 10²¹ per cm³. Phonon drag and polarons are left out, and whether the crystal can be so doped or so heated isn't calculated."], "caution": "Some of these results are doubtful; see the notes after them.", "values": {"net_doping_per_cm3": [1e+18, 1e+19, 1e+20, 1e+21], "seebeck_coefficient_microvolt_per_K": {"300 K": [701, 503, 305, 109], "600 K": [747, 548, 350, 145], "900 K": [766, 567, 368, 163]}, "seebeck_coefficient_with_scattering_by_density_of_states_microvolt_per_K": {"300 K": [688, 491, 301, 141], "600 K": [775, 576, 379, 179], "900 K": [796, 597, 398, 192]}, "seebeck_coefficient_by_axis_microvolt_per_K": {"best conducting": {"300 K": [707, 508, 311, 112], "600 K": [750, 552, 352, 147], "900 K": [768, 569, 370, 164]}, "second": {"300 K": [630, 431, 232, 26], "600 K": [674, 475, 276, 71], "900 K": [703, 505, 306, 107]}, "third": {"300 K": [617, 418, 219, 16], "600 K": [664, 466, 266, 61], "900 K": [691, 493, 294, 90]}}, "conductivity_over_relaxation_time_1e18_per_ohm_m_s": {"300 K": [0.01, 0.1, 1.0, 9.8], "600 K": [0.0097, 0.097, 0.97, 9.4], "900 K": [0.0093, 0.093, 0.93, 9.1]}, "conductivity_over_relaxation_time_by_axis_1e18_per_ohm_m_s": {"best conducting": {"300 K": [0.029, 0.29, 2.9, 28], "600 K": [0.028, 0.28, 2.8, 28], "900 K": [0.027, 0.27, 2.7, 27]}, "second": {"300 K": [0.0017, 0.017, 0.15, 0.76], "600 K": [0.00087, 0.0087, 0.083, 0.53], "900 K": [0.0006, 0.006, 0.058, 0.42]}, "third": {"300 K": [0.00059, 0.0058, 0.053, 0.23], "600 K": [0.00028, 0.0028, 0.027, 0.16], "900 K": [0.00019, 0.0019, 0.018, 0.12]}}, "fermi_level_below_the_valence_band_top_eV": {"300 K": [-0.15, -0.09, -0.03, 0.06], "600 K": [-0.34, -0.22, -0.1, 0.05], "900 K": [-0.55, -0.37, -0.19, 0.02]}, "conductivity_mass_in_electron_masses": {"300 K": [2.7, 2.7, 2.8, 2.9], "600 K": [2.9, 2.9, 2.9, 3.0], "900 K": [3.0, 3.0, 3.0, 3.1]}, "seebeck_mass_in_electron_masses": {"300 K": [5.0, 5.0, 4.9, 4.0], "600 K": [3.6, 3.6, 3.5, 2.9], "900 K": [2.7, 2.7, 2.7, 2.3]}, "highest_power_factor_over_relaxation_time_1e10_W_per_m_K2_s": {"300 K": 14, "600 K": 21, "900 K": 25}, "doping_at_that_power_factor_per_cm3": {"300 K": 5e+20, "600 K": 7e+20, "900 K": 8e+20}, "seebeck_coefficient_at_that_power_factor_microvolt_per_K": {"300 K": 175, "600 K": 184, "900 K": 188}, "gap_of_these_bands_eV": 2.13}, "structure": {"cell": {"a": 13.186, "b": 5.84, "c": 7.247, "beta": 112.35}, "sites": [["Sr", "4i", -0.0025, 0, 0.2423], ["Sr", "4i", 0.3508, 0, 0.8909], ["Cr", "4i", 0.3226, 0, 0.3567], ["O", "4g", 0, 0.2481, 0], ["O", "4i", 0.2018, 0, 0.3695], ["O", "4i", 0.4139, 0, 0.5836], ["O", "8j", 0.1659, 0.2699, 0.7689]], "relaxed_in": "r²SCAN", "starting_structure": "a calculated one from the Open Quantum Materials Database"}, "ground_state": {"method": "r²SCAN", "program": "dft", "energy_above_hull_meV_per_atom": 61, "magnetic_order": "none"}, "notes_on_the_results": {"notes": ["The bands are r²SCAN's, corrected by a fit to HSE06's own levels at 37 k-points. Near the edges the fit misses a point that is left out of it by about 1 meV, on average.", "The bands have a gap of 2.13 eV, against a gap of 1.10 eV in r²SCAN with spin–orbit coupling.", "Within 0.3 eV of their top, the valence bands have maxima at the zone-boundary point k = (1, 0, −0.5) (one valley). Here k is in the reciprocal axes of the conventional cell. Valleys with a barrier of under 15 meV between them count as one.", "The values without an axis are for grains of all orientations side by side. In so low a symmetry the axes are the conductivity's principal ones, which are found anew at each doping and temperature. It can conduct under 5% as well along the second and along the third as it does at best, so the coefficient there is of little use.", "The remaining notes are on the crystal's structure and ground state.", "At its size, the gap in r²SCAN is typically 20 to 40% too narrow, by our tests, and can be under half the real one."]}, "run_times": {"this_property": ["r²SCAN+SOC single point with band energies, 4 runs (16 atoms, 48 k-points): from 9 s (bands at 7 k-points) to 71 s (bands at 94 k-points) on 16 vCPUs, summing to 2.3 min.", "Gaussian-process model of a hybrid's correction to the bands, 3 runs: 2 s each on 4 vCPUs (AMD EPYC), summing to 6 s.", "HSE06+SOC single point with band energies, 2 runs (16 atoms, 16 k-points, light settings): 2.0 min (bands at 18 k-points) and 2.8 min (bands at 12 k-points) on 16 vCPUs (Intel Xeon).", "BoltzTraP2, band interpolation and Boltzmann transport (16 atoms, 10 bands, 201 irreducible k-points): 4 s on 4 vCPUs (AMD EPYC).", "BoltzTraP2, band interpolation and search for valleys (16 atoms, 10 bands, 201 irreducible k-points): 2 s on 4 vCPUs (AMD EPYC).", "Together these used 1.9 vCPU-hours."]}}